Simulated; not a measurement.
{"formula": "Ba3Ta2VO9", "space_group": "P-3m1", "property": "relaxed structure and formation energy", "method": {"name": "r²SCAN+U (U = 1 eV on V)", "program": "dft", "known_error": "On oxides and halides with a U in our tests, it missed measured formation enthalpies by 0.03 eV per atom and volumes by 1% on average. Its competing phases and elements may have used any of our builds. Put on one zero, their energies agreed within 0.13 meV per atom in nine of ten, but about one magnetic run in fifty ended in another state."}, "notes": ["A learned potential took the relaxation's first steps, and DFT finished it. No distortion of lower symmetry was looked for, except any that an order of spins or orbitals brings, so the crystal may be unstable against one.", "The values with spin–orbit coupling rest on a further run, with no atom moved and the spins started along c. All the others leave it out.", "The hull is built from a list of measured and predicted phases of these elements, in the same method. Most of those were relaxed by a learned potential and then loosely by DFT, which in a few left the potential's cell as it was.", "The energies of the metals with a U, and of O₂, F₂ and Cl₂, each have a shift that is fitted to measured formation enthalpies.", "A label such as Ba1 counts that element's sites, in the structure's order.", "The formation energy is relative to bcc Ba, bcc Ta, V's fitted energy and O₂'s fitted energy.", "Our list of phases has no other structure of this formula, so none was compared.", "Its gap is called direct or indirect in the zone of the magnetic cell, which is twice as large as the crystal's primitive cell and folds its bands.", "In our tests on oxides, the gap in r²SCAN with a U missed measured ones by 0.5 eV on average, and was about as often too wide as too narrow.", "r²SCAN+U can choose the wrong magnetic order, or give one to a crystal that really has none."], "caution": "Some of these results are doubtful; see the notes after them.", "values": {"formation_energy_eV_per_atom": -3.298, "energy_above_hull_meV_per_atom": 0, "band_gap_eV": 1.29, "gap_is_direct": false, "least_direct_gap_eV": 1.53, "density_g_per_cm3": 7.82, "volume_Å3_per_atom": 13.72, "magnetic_order": "antiferromagnetic", "kind_of_order_is_decided_in_this_method": true, "net_moment_μB_per_formula_unit": 0.0, "formation_energy_with_spin_orbit_eV_per_atom": -3.296, "band_gap_with_spin_orbit_eV": 1.27, "dimensions_of_bonding": 3, "is_polar": false, "nearest_neighbours_Å": {"Ta–O": 1.93, "V–O": 2.13, "Ba–O": 2.88}, "neighbours": {"Ba1": "12 O (6 at 2.88 and 6 at 2.89 Å) [BaO₁₂ cuboctahedron]", "Ba2": "12 O (6 at 2.89, 3 at 2.90 and 3 at 2.92 Å) [BaO₁₂ cuboctahedron]", "Ta": "6 O (3 at 1.93 and 3 at 2.08 Å) [TaO₆ octahedron]", "V": "6 O at 2.13 Å [VO₆ octahedron]", "O1": "2 Ta at 2.08 Å (180° apart) and 4 Ba (2 at 2.89 and 2 at 2.92 Å)", "O2": "1 Ta at 1.93 Å, 1 V at 2.13 Å (Ta–O–V 177°) and 4 Ba (1 at 2.88, 2 at 2.89 and 1 at 2.90 Å)"}, "shortest_distances_of_other_pairs_Å": {"Ba–Ta": 3.46, "Ba–V": 3.53}, "lowest_mixture_of_other_formulas": [{"formula": "Ba4Ta3VO12", "space_group": "Im-3m", "share_of_atoms": 0.667, "formation_energy_eV_per_atom": -3.262, "structure_is_from": "Alexandria"}, {"formula": "Ba2TaVO6", "space_group": "Fm-3m", "share_of_atoms": 0.333, "formation_energy_eV_per_atom": -3.224, "structure_is_from": "Alexandria"}], "energy_above_that_mixture_meV_per_atom": -48}, "structure": {"cell": {"a": 5.782, "c": 7.11}, "sites": [["Ba", "1a", 0, 0, 0], ["Ba", "2d", "1/3", "2/3", 0.3376], ["Ta", "2d", "1/3", "2/3", 0.8248], ["V", "1b", 0, 0, 0.5], ["O", "3e", 0.5, 0, 0], ["O", "6i", 0.1719, 0.8281, 0.6756]], "relaxed_in": "r²SCAN+U (U = 1 eV on V)", "before_relaxation": {"source": "a calculated one from the Alexandria database", "space_group": "P-3m1", "cell": {"a": 5.855, "c": 7.203}, "sites": [["Ba", "1a", 0, 0, 0], ["Ba", "2d", "1/3", "2/3", 0.3371], ["Ta", "2d", "1/3", "2/3", 0.8256], ["V", "1b", 0, 0, 0.5], ["O", "3e", 0.5, 0, 0], ["O", "6i", 0.1727, 0.8273, 0.6771]]}}, "notes_on_the_results": {"notes": ["Through its 12 O, Ba1 shares faces with 6 Ba, 6 Ta and 2 V, and corners with 12 Ba. Through its 12 O, Ba2 shares faces with 6 Ba, 5 Ta and 3 V, and corners with 12 Ba. Through its 6 O, Ta shares faces with 8 Ba, and corners with 3 Ta (Ta–O–Ta 180°) and 3 V. Through its 6 O, V shares faces with 8 Ba, and corners with 6 Ta.", "The relaxed crystal is itself among the listed phases, one from Alexandria.", "A non-collinear magnetic order, of which none was calculated, is likely to be lower.", "Occupations of the d shells' natural orbitals, out of 1 for each spin, with U = 1 eV on V: V, majority 0.94, 0.93 × 2, 0.16 × 2 and minority 0.14 × 2, 0.05 × 3."]}, "run_times": {"relaxation_and_ground_state": ["The learned potential PET-OMat, first guess at the structure, which DFT may not use (15 atoms): 8 s on 4 vCPUs (AMD EPYC).", "r²SCAN+U single point, 4 runs: from 13 s (15 atoms, 72 k-points, spin-polarised, light settings) to 33 s (30 atoms, 36 k-points, spin-polarised, light settings) on 4 vCPUs (AMD EPYC), summing to 74 s.", "r²SCAN+U single point, 5 runs (spin-polarised): from 12 s (15 atoms, 243 k-points) to 21 s (30 atoms, 96 k-points) on 16 vCPUs (AMD EPYC), summing to 75 s.", "r²SCAN+U relaxation, 3 runs (spin-polarised): from 10 s (15 atoms, 100 k-points, 2 steps) to 19 s (30 atoms, 24 k-points, 5 steps) on 16 vCPUs (AMD EPYC), summing to 47 s.", "r²SCAN+U single point with band energies, 3 runs (30 atoms, spin-polarised): from 14 s (18 k-points, bands at 14 k-points) to 46 s (96 k-points, bands at 73 k-points) on 16 vCPUs (AMD EPYC), summing to 1.7 min.", "r²SCAN+U+SOC single point with band energies (30 atoms, 18 k-points, bands at 14 k-points): 2.8 min on 16 vCPUs (AMD EPYC).", "Together these used 1.8 vCPU-hours."]}}